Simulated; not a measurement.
{"formula": "NdAuSb", "space_group": "P6_3/mmc", "property": "surface energy and work function", "of": {"face": "(0 0 0 1)", "terminations": ["Nd, with Au at 1.48 Å beneath it as cut", "Au, with Sb at 0.87 Å beneath it as cut"]}, "method": {"name": "r²SCAN on a slab", "program": "our DFT code", "known_error": "In our r²SCAN tests, work functions were 0.2 eV too low on average and up to 0.7 (37 faces of 16 crystals), and five elements' mean surface energies within 21% of measurement; compounds' are untested."}, "notes": ["The surface stress is rough: in our test on one face of a metal, it went from 0.8 to 1.9 N/m with the mesh and the thickness.", "The cut breaks 16.2 Nd–Au (3.05 Å), 16.2 Nd–Sb (3.56 Å) and 5.4 Au–Au (2.97 Å) bonds per nm², for the two new faces together.", "The slab's two sides differ, so its energy and stress are their means, and any pair of numbers is in the order of the terminations.", "The slab is bare and stoichiometric. A learned potential (PET-OMat) chose its cut and starting positions, from which r²SCAN relaxed it, with its middle held. A reconstruction may have been missed, and no other thickness was tried.", "The values leave out spin–orbit coupling.", "The remaining notes are on the crystal's structure and ground state.", "Nd is calculated as trivalent, with its 4f electrons held in the core, so their moment and levels are left out. Its PAW file is pslibrary's, regenerated with an added f projector that was set by agreement with VASP.", "The ground state's values with spin–orbit coupling are our DFT code's without it, plus the changes that VASP finds in r²SCAN, since our DFT code can't add it with our PAW files that hold 4f electrons in the core."], "caution": "The crystal's structure or ground state is in some doubt; see the notes after the results.", "structure": {"cell": {"a": 4.621, "c": 16.819}, "sites": [["Nd", "2a", 0, 0, 0], ["Nd", "2b", 0, 0, 0.25], ["Au", "4f", "1/3", "2/3", 0.1618], ["Sb", "4f", "1/3", "2/3", 0.6103]], "relaxed_in": "r²SCAN", "starting_structure": "a measured one from the Crystallography Open Database", "slab": {"atoms": 12, "thickness_A": 16.8, "surface_cell": {"a": 4.62, "b": 4.62, "gamma": 120.0}}}, "values": {"mean_surface_energy_J_per_m2": 1.12, "work_function_eV": [2.96, 5.47], "mean_tensile_surface_stress_averaged_over_directions_N_per_m": 0.3, "outer_atoms_move_out_from_slab_middle_A": [{"Nd": -0.12}, {"Au": -1.0}]}, "ground_state": {"method": "r²SCAN", "program": "our DFT code", "energy_above_hull_meV_per_atom": 2, "magnetic_order_without_4f_moments": "none"}, "notes_on_the_results": {"notes": ["Another cut of this face gives 1.08 J/m².", "The remaining notes are on the crystal's structure and ground state.", "The ground state's bands, in r²SCAN, touch or overlap only slightly, and that functional can close a real gap."]}, "run_times": {"this_property": ["The learned potential PET-OMat, first guess at the structure, which DFT may not use (12 atoms): 11 s on 4 vCPUs (AMD EPYC).", "The learned potential PET-OMat, screening and relaxations of candidate slabs, 3 runs (at most 112 atoms): from 38 s (1 face) to 5.5 min (14 faces) on 16 vCPUs, summing to 8.2 min.", "Our DFT code, r²SCAN relaxation in a fixed cell, 6 runs (cell with vacuum): from 19 s (12 atoms, 64 k-points, 6 steps) to 3.9 min (72 atoms, 12 k-points, 6 steps) on 16 vCPUs (AMD EPYC), summing to 12 min.", "Our DFT code, r²SCAN single point, 9 runs: from 46 s (12 atoms, 816 k-points) to 3.2 min (72 atoms, 24 k-points, cell with vacuum) on 16 vCPUs (AMD EPYC), summing to 15 min.", "Our DFT code, r²SCAN single point, 2 runs (12 atoms): 46 s (576 k-points) and 64 s (144 k-points, cell with vacuum) on 4 vCPUs (AMD EPYC).", "Together these used 9.5 vCPU-hours.", "These runs were for 6 cuts of its faces together."]}}